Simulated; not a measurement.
{"formula": "Ta2MnCoIr2Zn2", "space_group": "P-4m2", "property": "magnetocrystalline anisotropy and orbital moments", "method": {"name": "r²SCAN with spin–orbit coupling, in the projected form, by second variation, summed by tetrahedra", "program": "dft", "known_error": "On 20 ferromagnetic metals in our tests, given their measured structures and orders, it had the measured easy direction for 16 and the anisotropy constant within a factor of two for 10, but another order can reverse its sign. r²SCAN has no unique form for spins that can tilt. On 60 random magnets with small cells, in the DFT code but with smearing, older PAW data and coarser k-meshes, the spin–orbit part in its multicollinear form, which we trust less, differed from the projected form's by a median of 21%, and had the other sign for 6. In the projected form, second variation came within 10% of self-consistent runs for 56 of the 58 of those that had both."}, "notes": ["In the calculated order, spins are parallel out to 4.33 Å, and opposed in all of the Co–Mn pairs at 4.35 Å and in none of the Co–Co pairs at 6.12 Å. The real crystal's pattern can be another.", "With so heavy an element, second variation can be a third off a self-consistent result.", "The anisotropy is for 0 K, and includes the dipolar energy. We haven't tested the orbital moments against measurements.", "An element's sites are numbered as they come in the structure.", "The remaining notes are on the crystal's structure and ground state.", "r²SCAN puts the magnetic metals Cr, Fe and Co too low in energy beside many of their compounds, so one that has been made can seem unstable, most of all where that element is among its competing phases.", "r²SCAN can give a metal moments that are too large, or that the real one lacks, and can choose the wrong order."], "structure": {"cell": {"a": 4.326, "c": 6.177}, "sites": [["Ta", "2g", 0, 0.5, 0.2577], ["Mn", "1a", 0, 0, 0], ["Co", "1c", 0.5, 0.5, 0.5], ["Ir", "1b", 0.5, 0.5, 0], ["Ir", "1d", 0, 0, 0.5], ["Zn", "2g", 0, 0.5, 0.7458]], "relaxed_in": "r²SCAN", "starting_structure": "a calculated one from the Open Quantum Materials Database"}, "values": {"anisotropy_constant_MJ_per_m3": -3.58, "anisotropy_energy_meV_per_magnetic_atom": -1.3, "easy_plane_at_right_angles_to": "c", "direction_is_clear_of_the_k_point_error": true, "spin_magnetisation_T": 0.18, "orbital_moments_μB": {"spins along c": {"Ta": -0.017, "Mn": 0.02, "Co": 0.068, "Ir1": 0.042, "Ir2": 0.013}, "spins along a": {"Ta": -0.024, "Mn": 0.024, "Co": 0.063, "Ir1": 0.023, "Ir2": -0.011}}}, "ground_state": {"method": "r²SCAN", "program": "dft", "energy_above_hull_meV_per_atom": 27, "magnetic_order": "ferrimagnetic"}, "notes_on_the_results": {"notes": ["Spin–orbit coupling is added to the collinear state by second variation. In r²SCAN the spin moments within atomic spheres are Ta −0.12, Mn 3.54, Co −1.68, Ir1 0.16 μB. The magnetic atoms are taken to be those of Mn and Co.", "The spins lie in the plane at right angles to c. Along c they cost 1.29 meV per magnetic atom more, so K = −3.58 MJ/m³, to within about 0.16 from the k-points and how they are summed.", "In meV per magnetic atom, the energy along a less that along c is made of −1.24 from spin–orbit coupling in second variation with smearing, −0.03 from removing the smearing and −0.02 from the dipolar fields between the atoms (without a sample's shape). Half the change in each element's spin–orbit energy is Ta −0.49, Mn −0.09, Co +0.11, Ir −0.70, Zn +0.06. That splits what two elements cause together equally between them, and would add up to the first part if second order were exact.", "Orbital moments are means over a site's atoms, projected on orthogonalised (Löwdin) atomic orbitals, in second variation, and positive where parallel to the atom's spin.", "The anisotropy field 2|K|/M would be 50.3 T, but no field, magnetic hardness or energy product is given as a value where μ₀M is under 0.2 T.", "The dipolar part is summed over the spin density of the run without spin–orbit coupling. It leaves out each atom's field on itself, taking an atom to be all the points that lie nearest to it.", "In its projected form, r²SCAN sees the spin density only along the direction that is being tested, so a tilt of the spins away from that direction has no exchange field.", "The finest k-mesh has 3,456 points. The directions' energies are summed on it by tetrahedra, which have no smearing but converge more slowly with the k-mesh. The density, the spin and orbital moments and the elements' shares have a Gaussian smearing of 0.1 eV. The PAW data and the cutoff, of 627 eV, are the defaults of the DFT code."]}, "run_times": {"this_property": ["r²SCAN single point (8 atoms, 432 k-points, spin-polarised): 51 s on 4 vCPUs (Intel Xeon).", "NumPy and SciPy, dipolar sum over the spin density: 5 s on 4 vCPUs (Intel Xeon).", "r²SCAN single point with force-theorem magnetic anisotropy, continued from the converged state (8 atoms, 432 k-points, 3,456-point k-mesh for the non-self-consistent bands, spin-polarised): 9.1 min on 4 vCPUs (Intel Xeon).", "Together these used 40 vCPU-minutes."]}}